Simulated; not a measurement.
{"formula": "CaGaGe", "space_group": "P6_3/mmc", "property": "barrier to an atom's migration", "of": {"atom": "Ca", "mechanism": "interstitial", "path": "the easiest"}, "method": {"name": "r²SCAN in a supercell, on paths from nudged elastic bands in the learned potential PET-MAD", "program": "The DFT code, with UPET 0.3.1 and ASE 3.30 for the paths", "known_error": ""}, "notes": ["The barrier is the least energy, above the lowest form of one isolated interstitial, at which the hops that were found join into an endless path. The energy to make the interstitial, its binding to other defects, and zero-point motion are left out.", "The supercell has 108 atoms and repeats every 12.6 Å, with the crystal's lattice held. The interstitial is neutral, since the crystal is a metal.", "The potential's own figures and the hops' lengths come from structures that the learned potential PET-MAD relaxed and DFT didn't. The potential was trained on r²SCAN.", "The limiting hop is that of DFT's path, and needn't be the one that sets the potential's own barrier.", "An element's sites are numbered in the order in which the structure lists them.", "The search follows a limited number of forms and hops, and can miss a lower path.", "Fixed settings of the search for hops, unless a run says otherwise: BFGS relaxes the defect's forms to 0.015 eV/Å or for 150 steps, whichever comes first. Each hop is first relaxed halfway along, in up to 5 of the roomiest ways past the atoms in between. Only hops that may bear on a barrier, and a few more, get a band, by one of those ways. Another way gets one only if its middle lies below that band's top, so a lower way can be missed. A band starts with 5 to 9 images between its ends, and has springs of 1 eV/Å² and the improved tangent. FIRE moves it to 0.3 eV/Å or for 25 steps, and then, with its top image climbing and looser limits for the others, to 0.04 eV/Å or for 80 steps. A band that passes a resting place is split there. A top image that hasn't settled is then moved on its own, by BFGS. A hop is given up if its ends relax to other places, if over 0.12 eV/Å is left on its top image, or if an atom jumps over 2.2 Å between images. In a larger cell BFGS relaxes each form and saddle to 0.01 eV/Å or for 110 steps, with a saddle kept from moving along its unstable mode, or along its band if none is found. It counts as lost there if its fastest atom's distance to one of its 4 nearest neighbours changes by over 0.3 Å. Any band still running 120 minutes into the search is stopped, and so is any relaxation at 180 minutes.", "Fixed settings of the denser bands in PET-MAD: up to 12 hops that still have no saddle, and may decide the easiest path or the barrier that was asked for, get such bands from two starts, and keep the lower. Those have 7 to 35 images between their ends, whatever number the run has set, and springs of 5 eV/Å². FIRE moves them whole for up to 250 steps, and only then do their top images climb, by BFGS. They are given up 220 minutes into the search, and in this potential the search's other two limits on time are 180 minutes longer than usual.", "Fixed settings of DFT's correction of a hop: it takes up to 10 quasi-Newton steps, which start from the potential's force constants and move no atom over 0.2 Å. They end once the next is predicted to change the energy by under 0.02 eV, or 0.06 after the last that is allowed, and that change is added. A saddle whose first forces reach 0.15 eV/Å (rms) is also tested by a step off it, if any step is left."], "caution": "Some of these results are doubtful; see the notes after them.", "structure": {"cell": {"a": 4.186, "c": 17.503}, "sites": [["Ca", "2a", 0, 0, 0], ["Ca", "2b", 0, 0, 0.25], ["Ga", "4f", "1/3", "2/3", 0.152], ["Ge", "4f", "1/3", "2/3", 0.6113]], "relaxed_in": "r²SCAN", "starting_structure": "a measured one from the Crystallography Open Database"}, "values": {"barrier_eV": 0.81, "path_crosses_the_crystal": "in the ab plane", "hops_calculated_in_DFT": [{"between": "form A and form A", "atoms_move_by_Å": [2.42, 2.41], "saddle_above_the_lowest_form_eV": 0.81}, {"between": "form B and form B", "length_Å": 2.52, "saddle_above_the_lowest_form_eV": 1.14}, {"between": "form B and form C", "atoms_move_by_Å": [1.43, 1.35], "saddle_above_the_lowest_form_eV": 1.16}], "energy_above_the_lowest_form_eV": {"form A": 0.0, "form B": 0.4}, "neighbours_of_the_atom_that_moves_farthest": {"at_the_limiting_saddle": "4 Ga at 2.86 to 3.01 Å, 2 Ge at 2.96 Å and 3 Ca at 3.01 to 3.15 Å", "nearest_other_atom_there": "Ga at 3.45 Å", "nearest_Ga_there_had_they_not_moved": "2.66 to 2.83 Å"}, "by_the_learned_potential_alone": {"barrier_without_size_correction_eV": 0.76, "energies_along_the_limiting_hop_without_size_correction_eV": [0.0, 0.24, 0.64, 0.78, 0.59, 0.2, 0.0], "limiting_hop_bows_by_Å": 0.0}}, "ground_state": {"method": "r²SCAN", "program": "dft", "energy_above_hull_meV_per_atom": 0, "magnetic_order": "none"}, "notes_on_the_results": {"notes": ["As the potential relaxes it in this supercell, without DFT, the interstitial can rest in several forms. Form A is at (0.67, 0.33, 0.25), with 3 Ca at 2.89 Å, 2 Ge at 2.90 Å and 6 Ga at 2.98 Å. Form B, which is 0.32 eV higher, is at (0.33, 0.67, 0.02), with 1 Ga at 2.80 Å, 4 Ge at 2.80 to 2.86 Å and 3 Ca at 3.01 Å. Form C, which is 0.78 eV higher, is a pair of Ca atoms 2.72 Å apart, in place of one on a site of Ca1.", "The barrier isn't corrected for the strain between the defect and its periodic copies, which is often worth 0.1 eV. The potential's correction, from a cell of 324 atoms (21.5 Å), wasn't applied, since the potential misses r²SCAN's energy for a form or saddle here by over 0.2 eV. The potential's own barrier is about the same in both cells, at 0.76 and 0.77 eV.", "On the potential's interstitial and saddle, r²SCAN found forces of 0.08 eV/Å (rms). Relaxing them in r²SCAN moved atoms by up to 0.08 Å. That took 1 step for the interstitial and 1 step for the saddle.", "Of 29 candidate hops, the potential has a finished band for 20. The search dropped 7 of the 29 beforehand, for lying over about 5 eV halfway or for sliding to another resting place. With no correction for the cell's size, it has the limiting hop's top at 0.78 eV. The lowest hops that this calculation left to the potential are one from form A to form A, in which 2 atoms move together, by 4.83 and 2.42 Å, with its top at 1.44 eV; one from form A to form B, of 4.80 Å along c, at 2.27 eV by a path that bows 2.4 Å; one from form A to form C, in which 2 atoms move together, by 5.16 and 1.35 Å, at 2.27 eV. Those with no finished band include one from form A to form C, in which 3 atoms move, by 4.59, 2.41 and 1.35 Å, whose roughly relaxed middle lies at 1.05 eV (though its saddle is probably over 1.89).", "No barrier is given for all three directions, since the search in the learned potential failed to reach the saddle of a hop that may decide the barrier, and a second search, in PET-OMat, gave no sound path either.", "In the supercell the potential has 0.78 eV for the saddle that limits its own easiest path, and on the same structures, with no atom moved, a second potential, PET-OMat, has 0.89 eV.", "The remaining notes are on the crystal's structure and ground state.", "Learned potentials relaxed some other structures of this formula and put them higher, and DFT didn't calculate them, so one may still be lower."]}, "run_times": {"this_property": ["The learned potential PET-MAD, relaxations and nudged elastic bands for an interstitial's hops, then single points of the smaller cell in PET-OMat (109 atoms, at least 20 paths, minima and saddles relaxed again with 325 atoms): 2.2 h on 16 vCPUs (Intel Xeon).", "The learned potential PET-MAD, finite-difference Hessian to precondition DFT's steps, 5 runs (109 atoms): 85 s to 1.7 min each on 4 vCPUs (Intel Xeon), summing to 7.7 min.", "r²SCAN single point, 13 runs (109 atoms, 48 k-points): 1.7 to 7.6 min each on 16 vCPUs (AMD EPYC), summing to 62 min.", "Together these used 52 vCPU-hours."]}}